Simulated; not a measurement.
{"step": "SiH3F* → SiH3* + F*", "face": "NiSi(111)", "about": "Part of a network of reactions for the thermal atomic layer deposition of NiSi on itself. The slab was cut from the crystal at rev-vdW-DF2's lattice (a = 5.156, b = 3.364, c = 5.600 Å), and is 8.2 Å thick, with its lowest 57% of atoms held and Ni and Si outermost. In rev-vdW-DF2 it had the lowest surface energy, by only 1 to 3%, of 39 endings of 9 low-index faces that aren't polar, each in its smallest cell, at chemical potentials midway between those of the film's equilibria with its two neighbouring solids. In rev-vdW-DF2's tests of this slab with Cl, CO and an adatom, a finer k-mesh than the energies' moved an energy of adsorption by up to 0.01 eV (0.8%), a wider cell (where the site was the same) by 0.009 eV (0.7%), and more held layers by 0.03 eV (2.3%), where the percentages are of those energies' mean size.", "method": "Plane-wave PAW DFT in our DFT code. rev-vdW-DF2 made the structures and vibrations, from starts that learned potentials proposed, and r²SCAN+rVV10, optB88-vdW and RPBE are single points on those structures. optB88-vdW is close kin to rev-vdW-DF2, so their agreement shows little, and RPBE has no dispersion, so it binds large fragments too weakly. A star marks what is adsorbed. Each fragment is alone in its cell on a clean face, where a film that grows is crowded and rough. Energies are electronic, with no zero-point energy unless they say so. The slab is Ni42Si48, with its lowest 51 atoms held, in a cell of 1.16 nm² by 25 Å, with a dipole correction. Its k-mesh is 2×2 shifted for structures and 3×3 shifted for energies, which are extrapolated from a Gaussian smearing of 0.2 eV. Each energy had a search for lower electronic states. rev-vdW-DF2's also tested for a magnet, and the other methods have spin only where it found one. Wavenumbers are with the slab held still, so by the reduced mass the stretch of a bond to one of its atoms is too low, by up to about half where that atom is much the lighter. Reactants and products are each at their lowest found, and apart, from runs that aren't among those timed here. For a metal complex that any cycle doses, a whole silane, H2, O2, O3 and N2O, that is only among the forms in which it lands from the gas. Free molecules and solids were relaxed in rev-vdW-DF2 too, in cells and meshes of their own, and each method has one cutoff for them and the slab. Atoms count as bonded within 1.22 times the sum of their covalent radii plus 0.1 Å, and hollows of different stacking aren't told apart.", "search": "The learned potential PET-MAD began 18 scans and 40 guesses with the bonds half made, and refined the lowest, which it also tried at 24 other places. Another learned potential climbed from 32 copies of the lowest tops. DFT tried 2 of the lowest paths, and a lower one may exist. Moves between sites and conformers are taken to be faster than the step. One calculator jumped between all these structures, which is the likely cause of any warning on its trajectory's energy.", "known_errors": ["Against 15 barriers of small molecules on Ru, Rh, Ir and NiAl, derived from measurements (three are those of functionals that match molecular beams, one of them RPBE), the mean absolute error was 0.41 eV (46% of the mean size) in rev-vdW-DF2, 0.50 (55%) in r²SCAN+rVV10, 0.35 (39%) in optB88-vdW and 0.16 (18%) in RPBE. On average rev-vdW-DF2 put the 7 from the gas 0.56 eV (77%) too low, the 5 splittings on the surface 0.29 eV (31%) too low and the 3 recombinations 0.28 eV (22%) too high. In rev-vdW-DF2, 29 differences between them of over 0.2 eV (0.87 on average) were 58% off, and 86% had the right sign. So rev-vdW-DF2 missed our pass mark (0.2 eV and 25%, with differences under 50% off and 85% right in sign). RPBE met it. Trends between faces are barely tested. No measured case had a halogen, a precursor or a large ligand, or was on Mo or a silicide.", "A random 162 steps were searched again on PET-MAD alone, about three times as hard and from another seed. In rev-vdW-DF2 its top was over 0.1 eV lower (about 14% of a typical barrier) in 24, and that much higher in 11. Only 10 of the lower ones were converged saddles that lead to the products, and those were at most 0.5 eV lower.", "As a test of the program alone, VASP made r²SCAN+rVV10 single points on the same structures for 1099 steps of smaller fragments without spin. Its barriers differed from our DFT code's by a mean 0.004 eV (0.6% of their mean size), and by at most 0.03."], "outcome": "The top is a saddle that was converged on DFT's forces, with a negative curvature along its mode. DFT relaxations from its two sides gave the structures before and after it. Those could stop at 0.05 eV/Å, so either may be a shelf and no true minimum.", "top_above_the_reactants_eV": {"rev-vdW-DF2": 0.71, "r²SCAN+rVV10": 0.65, "optB88-vdW": 0.74, "RPBE": 0.83, "range": "0.18 eV, 25% of their mean size (0.09 eV without RPBE)"}, "top_above_the_free_molecule_eV": {"rev-vdW-DF2": 0.4, "r²SCAN+rVV10": 0.32, "optB88-vdW": 0.39, "RPBE": 0.95, "range": "0.63 eV, 122% of their mean size (0.08 eV without RPBE)", "signs": "agree"}, "reaction_energy_eV": {"rev-vdW-DF2": -1.22, "r²SCAN+rVV10": -1.45, "optB88-vdW": -1.22, "RPBE": -1.22, "range": "0.23 eV, 18% of their mean size (0.23 eV without RPBE)", "signs": "agree"}, "rates": {"about": "By transition-state theory, at kT/h over the highest in free energy of the top and the two sides, with no tunnelling, diffusion or count of equivalent paths. Where two fragments meet, a constant is per site, and is to be multiplied by both coverages. The adsorbate's atoms vibrate harmonically on a rigid slab, with imaginary modes and those under 50 cm⁻¹ raised to that, which understates the entropy of what is loosely bound.", "°C": [200, 300, 400], "forward": {"rev-vdW-DF2_zero_point_change_to_the_top_eV": -0.03, "rev-vdW-DF2_prefactor_over_the_top_at_300_°C_per_s": "5.6e+11", "log10_rate_constant_per_s": {"rev-vdW-DF2": [4.5, 5.7, 6.7], "r²SCAN+rVV10": [5.1, 6.3, 7.1], "optB88-vdW": [4.2, 5.5, 6.5], "RPBE": [3.2, 4.7, 5.8], "range": [1.9, 1.6, 1.3], "range_without_RPBE": [0.9, 0.8, 0.6]}}, "backward": {"rev-vdW-DF2_zero_point_change_to_the_top_eV": 0.0, "rev-vdW-DF2_prefactor_over_the_top_at_300_°C_per_s": "3.5e+12", "log10_rate_constant_per_s": {"rev-vdW-DF2": [-8.0, -4.4, -1.9], "r²SCAN+rVV10": [-9.8, -5.9, -3.1], "optB88-vdW": [-8.3, -4.6, -2.1], "RPBE": [-9.2, -5.4, -2.7], "range": [1.8, 1.5, 1.2], "range_without_RPBE": [1.8, 1.5, 1.2]}}, "from_the_gas": {"about": "Of an ideal gas that is trapped at every collision, and then either leaves or takes this step, on 15 sites a nm².", "collisions_per_site_and_s_at_10_Pa": [11000.0, 10000.0, 9600.0], "log10_chance_per_collision": {"rev-vdW-DF2": [-7.6, -6.7, -6.0], "r²SCAN+rVV10": [-6.7, -6.0, -5.4], "optB88-vdW": [-7.5, -6.6, -6.0], "RPBE": [-13.5, -11.5, -10.1], "range": [6.8, 5.5, 4.7], "range_without_RPBE": [0.9, 0.7, 0.6]}}}, "in_rev-vdW-DF2": {"apart": {"SiH3F*": "no bond to the slab", "F*": "F to 1 Si", "SiH3*": "Si to 1 Si"}, "along_the_path": {"before": {"eV_against_the_top_on_the_structures_mesh": -0.65, "parting_F1–Si2_Å": 1.62, "bonded": "no bond to the slab"}, "top": {"eV_against_the_top_on_the_structures_mesh": 0.0, "parting_F1–Si2_Å": 1.85, "bonded": "F to 1 Si"}, "after": {"eV_against_the_top_on_the_structures_mesh": -1.27, "parting_F1–Si2_Å": 2.96, "bonded": "F to 1 Si; Si to 1 Si"}}, "at_the_top": {"bonds_to_the_slab_Å": {"F1–Si(s)": [1.85]}, "own_bonds_Å": {"F1–Si2": 1.85, "Si2–H3": 1.48, "Si2–H4": 1.49, "Si2–H5": 1.49}, "bader_charge_e": -0.3, "bader_charges_e": {"F1": -0.93, "Si2": 2.56, "H3": -0.64, "H4": -0.64, "H5": -0.64}, "work_function_eV": {"clean": 4.92, "with_it": 4.59}, "largest_move_of_a_slab_atom_Å": 0.11, "wavenumbers_cm-1": "321i 45 107 118 166 252 275 533 637 855 875 995 2112 2163 2222", "structure_Å": "F1 0.00 0.00 1.59; Si2 -1.53 -0.43 2.54; H3 -2.13 0.92 2.63; H4 -2.56 -1.51 2.52; H5 -0.64 -0.75 3.69; Si(s) 0.74 -0.07 -0.10"}}, "notes": ["SiH3F* is taken as it lands from the gas, with no full bond from its Si to the slab. A form with one may be much lower, and may be the one in which it lands on another face.", "In RPBE the reactant lies above the free molecule at this structure, so that method's rates here mean little."], "run_times": ["a search for a fragment's poses with the learned potential PET-MAD (95 atoms): 305 s on 16 vCPUs (AMD EPYC).", "a search for a step's saddles with the learned potential PET-MAD (95 atoms): 3,549 s on 16 vCPUs (AMD EPYC).", "rev-vdW-DF2 search for a saddle and its ends in our DFT code, with the learned potential PET-MAD choosing the steps, 2 runs (95 atoms): 658 to 827 s each on 16 vCPUs (AMD EPYC).", "rev-vdW-DF2 relaxation of a slab in our DFT code (90 atoms): 40 s on 16 vCPUs (AMD EPYC).", "rev-vdW-DF2 single point on a slab in our DFT code, with a search for lower electronic states, 3 runs (90 to 95 atoms): 27 to 470 s each on 16 vCPUs (AMD EPYC).", "r²SCAN+rVV10 single point on a slab in our DFT code, with a search for lower electronic states, 2 runs (90 to 95 atoms): 126 to 229 s each on 16 vCPUs (AMD EPYC).", "optB88-vdW single point on a slab in our DFT code, with a search for lower electronic states, 2 runs (90 to 95 atoms): 44 to 63 s each on 16 vCPUs (AMD EPYC).", "RPBE single point on a slab in our DFT code, with a search for lower electronic states, 2 runs (90 to 95 atoms): 29 to 63 s each on 16 vCPUs (AMD EPYC).", "searches for saddles and their ends with a learned potential, and not DFT (95 atoms): 21 s on one shared H100.", "rev-vdW-DF2 force constants of an adsorbate by finite differences in our DFT code (95 atoms): 538 s on 16 vCPUs (AMD EPYC)."]}